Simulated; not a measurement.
{"formula": "SnWO4", "space_group": "P2_13", "property": "phonon spectrum", "method": {"name": "harmonic phonons by finite displacements in r²SCAN", "program": "The DFT code for the forces and phonopy 4.13 for the dynamical matrices, with our own scripts for the force constants, their interpolation and the sums", "known_error": "In our tests of r²SCAN on insulators without moments, the highest optical frequency at Γ, without any longitudinal shift, was typically 1.3% from the measured one (91 crystals) and the entropy at 298 K 1.2% (62), with nine in ten within about 6 and 4%, but one soft polar mode was 30% too low. Those tests had phonopy's usual interpolation, and not this one, which hasn't been tested against measurement. It's least sure for the softest sound waves, which it can make too stiff or too soft, and so for the displacements, above all in layers, chains or molecules."}, "notes": ["The force constants are from frozen waves at 4 distinct wavevectors, on a superlattice that is at least 14 Å across.", "The LO–TO splitting is from Born charges and ε∞ found by perturbation theory with r²SCAN.", "The sums over the modes are given whether or not the crystal survives to each temperature, and leave out anharmonicity and thermal expansion.", "An instability between the calculated wavevectors could be missed, as could a weak one to a uniform strain.", "The Debye temperature is that of a Debye spectrum with the same mean frequency, and can lie far from the usual one, which rests on the sound waves.", "The values leave out spin–orbit coupling.", "The remaining notes are on the crystal's structure and ground state.", "A real form can lie above another if it is made at high pressure or temperature. DFT can also misrank two forms, as r²SCAN puts rutile above anatase, and hcp Co above bcc.", "In a wide-gap oxide of Ti, V, Nb, Ta, Mo or W, the gap in r²SCAN is typically 0 to 15% below the measured edge of absorption, by our tests.", "With spin–orbit coupling a gap in r²SCAN is usually too narrow, so it needn't be nearer the real one than the gap without."], "values": {"has_imaginary_modes": false, "highest_frequency_cm-1": 975, "optical_frequencies_at_gamma_cm-1": [49, 49, 49, 51, 51, 51, 56, 56, 59, 62, 62, 62, 86, 86, 86, 116, 116, 130, 130, 130, 149, 149, 149, 153, 165, 165, 165, 168, 168, 186, 186, 186, 222, 265, 269, 269, 269, 274, 274, 311, 311, 311, 317, 317, 324, 324, 324, 336, 336, 336, 336, 336, 336, 797, 797, 802, 802, 802, 818, 819, 819, 819, 861, 861, 861, 969, 969, 969, 972], "frequencies_at_zone_boundary_cm-1": {"X": [32, 32, 35, 35, 48, 48, 51, 51, 57, 57, 69, 69, 75, 75, 84, 84, 100, 100, 109, 109, 128, 128, 138, 138, 155, 155, 162, 162, 165, 165, 178, 178, 190, 190, 206, 206, 264, 264, 275, 275, 289, 289, 299, 299, 312, 312, 318, 318, 323, 323, 329, 329, 337, 337, 346, 346, 795, 795, 799, 799, 809, 809, 819, 819, 852, 852, 916, 916, 966, 966, 973, 973], "M": [40, 40, 46, 46, 51, 51, 56, 56, 58, 58, 70, 70, 78, 78, 105, 105, 106, 106, 112, 112, 117, 117, 145, 145, 150, 150, 167, 167, 168, 168, 173, 173, 191, 191, 199, 199, 269, 269, 286, 286, 287, 287, 288, 288, 313, 313, 315, 315, 320, 320, 327, 327, 340, 340, 345, 345, 796, 796, 796, 796, 813, 813, 818, 818, 862, 862, 916, 916, 967, 967, 974, 974], "R": [46, 46, 46, 46, 56, 56, 56, 56, 66, 66, 66, 66, 103, 103, 103, 103, 113, 113, 113, 113, 135, 135, 135, 135, 146, 146, 146, 146, 176, 176, 176, 176, 195, 195, 195, 195, 279, 279, 279, 279, 283, 283, 283, 283, 316, 316, 316, 316, 326, 326, 326, 326, 338, 338, 338, 338, 796, 796, 796, 796, 818, 818, 818, 818, 893, 893, 893, 893, 972, 972, 972, 972]}, "dispersion_cm-1": {"(ζ, 0, 0)": {"ζ = 0": [0, 0, 0, 49, 49, 49, 51, 51, 55, 56, 56, 59, 62, 62, 66, 86, 86, 93, 116, 116, 130, 130, 138, 149, 149, 150, 153, 165, 165, 168, 168, 179, 186, 186, 205, 222, 265, 269, 269, 274, 274, 279, 311, 311, 312, 317, 317, 323, 323, 324, 336, 336, 336, 336, 336, 343, 797, 797, 802, 802, 809, 818, 819, 819, 839, 861, 861, 937, 969, 969, 972, 972], "ζ = 1/4*": [18, 19, 28, 44, 44, 50, 52, 53, 55, 57, 62, 63, 66, 75, 75, 84, 89, 93, 113, 121, 130, 130, 133, 146, 149, 153, 158, 165, 166, 170, 173, 174, 188, 192, 198, 218, 265, 266, 273, 274, 277, 286, 304, 309, 310, 317, 318, 320, 321, 324, 327, 334, 337, 337, 343, 346, 796, 797, 799, 801, 808, 815, 818, 819, 845, 851, 888, 932, 967, 969, 971, 974], "ζ = 1/2": [32, 32, 35, 35, 48, 48, 51, 51, 57, 57, 69, 69, 75, 75, 84, 84, 100, 100, 109, 109, 128, 128, 138, 138, 155, 155, 162, 162, 165, 165, 178, 178, 190, 190, 206, 206, 264, 264, 275, 275, 289, 289, 299, 299, 312, 312, 318, 318, 323, 323, 329, 329, 337, 337, 346, 346, 795, 795, 799, 799, 809, 809, 819, 819, 852, 852, 916, 916, 966, 966, 973, 973]}, "(ζ, ζ, 0)": {"ζ = 0": [0, 0, 0, 49, 49, 49, 51, 51, 55, 56, 56, 59, 62, 62, 66, 86, 86, 93, 116, 116, 130, 130, 138, 149, 149, 150, 153, 165, 165, 168, 168, 179, 186, 186, 205, 222, 265, 269, 269, 274, 274, 279, 311, 311, 312, 317, 317, 323, 323, 324, 336, 336, 336, 336, 336, 343, 797, 797, 802, 802, 809, 818, 819, 819, 839, 861, 861, 937, 969, 969, 972, 972], "ζ = 1/4*": [25, 28, 37, 45, 47, 50, 52, 54, 56, 60, 62, 68, 73, 77, 81, 84, 92, 96, 115, 121, 125, 132, 135, 144, 150, 154, 162, 165, 167, 168, 172, 175, 188, 193, 196, 213, 265, 267, 273, 278, 283, 285, 301, 304, 310, 314, 317, 319, 324, 325, 326, 327, 336, 339, 344, 347, 796, 796, 798, 800, 810, 816, 817, 819, 849, 854, 898, 927, 966, 969, 972, 975], "ζ = 1/2": [40, 40, 46, 46, 51, 51, 56, 56, 58, 58, 70, 70, 78, 78, 105, 105, 106, 106, 112, 112, 117, 117, 145, 145, 150, 150, 167, 167, 168, 168, 173, 173, 191, 191, 199, 199, 269, 269, 286, 286, 287, 287, 288, 288, 313, 313, 315, 315, 320, 320, 327, 327, 340, 340, 345, 345, 796, 796, 796, 796, 813, 813, 818, 818, 862, 862, 916, 916, 967, 967, 974, 974]}, "(ζ, ζ, ζ)": {"ζ = 0": [0, 0, 0, 49, 49, 49, 51, 51, 55, 56, 56, 59, 62, 62, 66, 86, 86, 93, 116, 116, 130, 130, 138, 149, 149, 150, 153, 165, 165, 168, 168, 179, 186, 186, 205, 222, 265, 269, 269, 274, 274, 279, 311, 311, 312, 317, 317, 323, 323, 324, 336, 336, 336, 336, 336, 343, 797, 797, 802, 802, 809, 818, 819, 819, 839, 861, 861, 937, 969, 969, 972, 972], "ζ = 1/4*": [27, 33, 44, 45, 50, 53, 55, 56, 60, 62, 64, 70, 79, 79, 82, 89, 92, 100, 118, 119, 127, 130, 137, 142, 152, 153, 162, 165, 166, 171, 172, 177, 189, 193, 193, 210, 267, 269, 271, 283, 283, 285, 298, 301, 309, 311, 317, 321, 322, 325, 327, 328, 333, 341, 343, 347, 795, 797, 798, 799, 812, 816, 817, 819, 855, 859, 903, 922, 966, 970, 972, 975], "ζ = 1/2": [46, 46, 46, 46, 56, 56, 56, 56, 66, 66, 66, 66, 103, 103, 103, 103, 113, 113, 113, 113, 135, 135, 135, 135, 146, 146, 146, 146, 176, 176, 176, 176, 195, 195, 195, 195, 279, 279, 279, 279, 283, 283, 283, 283, 316, 316, 316, 316, 326, 326, 326, 326, 338, 338, 338, 338, 796, 796, 796, 796, 818, 818, 818, 818, 893, 893, 893, 893, 972, 972, 972, 972]}}, "density_of_states": {"bin_width_cm-1": 50, "percent_of_modes": [7, 16, 11, 14, 2, 10, 17, 0, 0, 0, 0, 0, 0, 0, 0, 5, 6, 3, 2, 6]}, "mean_frequency_cm-1": 334, "mean_frequency_by_element_cm-1": {"Sn": 119, "W": 196, "O": 423}, "debye_temperature_of_the_mean_frequency_K": 641, "widest_gap_cm-1": 447, "branch_groups": [{"branches": 32, "range_cm-1": [0, 179], "kinetic_energy_percent": {"O": 40, "Sn": 33, "W": 27}}, {"branches": 4, "range_cm-1": [186, 222], "kinetic_energy_percent": {"O": 58, "Sn": 30, "W": 11}}, {"branches": 20, "range_cm-1": [264, 348], "kinetic_energy_percent": {"O": 92}}, {"branches": 4, "range_cm-1": [795, 802], "kinetic_energy_percent": {"O": 88, "W": 12}}, {"branches": 4, "range_cm-1": [808, 819], "kinetic_energy_percent": {"O": 88, "W": 12}}, {"branches": 4, "range_cm-1": [839, 937], "kinetic_energy_percent": {"O": 90, "W": 10}}, {"branches": 4, "range_cm-1": [966, 975], "kinetic_energy_percent": {"O": 100}}], "zero_point_energy_meV_per_atom": 62.2, "vibrational_free_energy_meV_per_atom": {"50 K": 61, "100 K": 58, "200 K": 42, "298 K": 17, "600 K": -94, "1000 K": -296}, "vibrational_entropy_J_per_K_mol_atoms": {"50 K": 4.2, "100 K": 10.3, "200 K": 20.2, "298 K": 27.4, "600 K": 42.3, "1000 K": 54.4}, "isochoric_heat_capacity_J_per_K_mol_atoms": {"50 K": 6.3, "100 K": 11.6, "200 K": 16.8, "298 K": 19.4, "600 K": 22.9, "1000 K": 24.1}, "isochoric_specific_heat_at_298_K_J_per_g_K": 0.318, "mean_on_site_force_constant_N_per_m": {"Sn": 130, "W": 1050, "O": 259}, "rms_displacement_along_one_axis_at_298_K_Å": {"Sn": 0.114, "W": 0.103, "O": 0.155}, "rms_displacement_along_one_axis_at_0_K_Å": {"Sn": 0.041, "W": 0.034, "O": 0.071}}, "measured": ["Measured: highest zone-centre phonon 955.8 cm⁻¹ (Raman and infrared spectroscopy).", "Measured on SnWO4 (phase not stated): standard entropy 151 J/(mol K) (298 K).", "Measured on SnWO4 (phase not stated): standard entropy 151 J/(mol K), or 25.2 J/(K·mol of atoms) (298 K)."], "structure": {"cell": {"a": 7.361}, "sites": [["Sn", "4a", 0.3374, 0.3374, 0.3374], ["W", "4a", 0.6637, 0.6637, 0.6637], ["O", "4a", 0.8017, 0.8017, 0.8017], ["O", "12b", 0.0495, 0.3648, 0.2754]], "relaxed_in": "r²SCAN", "starting_structure": "a calculated one from the Open Quantum Materials Database"}, "ground_state": {"method": "r²SCAN", "program": "dft", "energy_above_hull_meV_per_atom": 28, "magnetic_order": "none"}, "notes_on_the_results": {"notes": ["For the interpolation, each force constant, apart from the dipoles' part, which is summed by Ewald's method, is shared among its pair's periodic images, with weights that fall as the seventh power of their distance, and the shares are then adjusted to meet Born and Huang's conditions of rotational invariance and zero stress. That leaves the modes at the superlattice's own wavevectors as they were calculated.", "The optical frequencies at Γ are without the shift of the longitudinal modes, which takes none above the highest.", "The zone's boundary is listed only where a wave doubles the cell. The softest mode there has 38% of its kinetic energy on W, 35% on Sn and 28% on O, and moves the atoms mostly across the wavevector. O moves furthest.", "The dispersion's lines are in the reciprocal axes of the conventional cell, and run from Γ up to the wave that doubles the primitive cell. A point with * is interpolated, which is least sure for the lowest branches, and can make a real mode imaginary, or an imaginary one real. At ζ = 0 the longitudinal modes have their shift for that direction.", "The remaining notes are on the crystal's structure and ground state.", "Another structure of this formula, a measured one (COD 9007595) in space group Pnna, lies 26 meV per atom below the crystal."]}, "run_times": {"this_property": ["r²SCAN single point (24 atoms, 32 k-points): 14 s on 4 vCPUs (AMD EPYC).", "r²SCAN single point, 54 runs: from 11 s (24 atoms, 32 k-points) to 31 s (48 atoms, 16 k-points) on 16 vCPUs (AMD EPYC), summing to 18 min.", "r²SCAN DFPT permittivity and Born charges with their ground state (24 atoms, 3×3×3 k-mesh, further k-points of its own for the field's response): 15 s on 16 vCPUs (AMD EPYC).", "phonopy, phonon spectrum and thermal properties from given force constants (24 atoms): 4 s on 4 vCPUs (AMD EPYC).", "phonopy, phonon spectrum and thermal properties from given force constants (24 atoms): 20 s on 1 vCPU (Intel Xeon).", "phonopy, phonon density of states from given force constants (24 atoms): 3 s on 1 vCPU (Intel Xeon).", "phonopy, phonon dispersion from given force constants (24 atoms): 1 s on 1 vCPU (Intel Xeon).", "Together these used 4.9 vCPU-hours."]}}